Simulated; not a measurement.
{"formula": "NbMo2Si6", "space_group": "C222", "property": "Bader charges", "method": {"name": "r²SCAN, with Bader's analysis of the density", "program": "our DFT code", "known_error": "In our tests on over 100 crystals, our DFT code's and VASP's mean charges of an element differed by 0.01 e in the median, and by about 0.3 e at most, in perchlorates, where our DFT code's match a calculation with all the electrons."}, "notes": ["Sites are numbered by element in the order of the structure's list, and are given only where an element's atoms differ by 0.05 e or more.", "A Bader charge is not an oxidation state: in a salt it's usually smaller, and in an alloy it also counts how the atoms share the space.", "Our own script averages the atoms' charges, and gives any maximum of the density on a bond between two like atoms of a non-metal or metalloid to those atoms.", "Electrons between the atoms, as in an electride, count as an atom's unless the density has a maximum there."], "structure": {"cell": {"a": 4.683, "b": 8.054, "c": 6.535}, "sites": [["Nb", "2a", 0, 0, 0], ["Mo", "4k", 0.25, 0.25, 0.6649], ["Si", "4g", 0, 0.3378, 0], ["Si", "8l", 0.2419, 0.418, 0.3349]], "relaxed_in": "r²SCAN", "starting_structure": "a calculated one from the Alexandria database"}, "values": {"mean_charges_e": {"Nb": 0.84, "Mo": 0.24, "Si": -0.22}, "charges_of_unlike_sites_e": {"Si1": -0.26, "Si2": -0.2}, "mean_basin_volumes_Å3": {"Nb": 13.1, "Mo": 14.5, "Si": 13.5}}, "ground_state": {"method": "r²SCAN", "program": "our DFT code", "energy_above_hull_meV_per_atom": 32, "magnetic_order": "none"}, "run_times": {"this_property": ["Our DFT code, r²SCAN single point with Bader charges (9 atoms, 756 k-points): 33 s on 4 vCPUs (AMD EPYC)."]}}